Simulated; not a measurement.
{"formula": "KCa2(HPO4)(H2PO4)3·2H2O", "space_group": "P1", "property": "piezoelectric response", "method": {"name": "r²SCAN, from the Berry phases and stresses of strained cells, the Born charges and the vibrations at Γ, at 0 K", "program": "dft", "known_error": "In our tests of r²SCAN on three crystals like wurtzite, d₃₃ was 2 to 20% from the measured one, and a soft crystal's coefficients, or those whose electrons' and atoms' parts largely cancel, can be much further off."}, "notes": ["The H nuclei's zero-point motion is left out, and can change the response greatly where a hydrogen bond is short or a group of atoms turns easily.", "The coefficients are the independent ones of one domain, in Voigt's notation, with x along a and y in the plane of a and b. e is for a held strain, and d for a free crystal. Both change sign in the inverted crystal.", "The remaining notes are on the crystal's structure and ground state.", "The gap in r²SCAN is typically 20 to 30% too narrow, by our tests."], "caution": "Some of these results are doubtful; see the notes after them.", "structure": {"cell": {"a": 5.65, "b": 6.231, "c": 12.24, "alpha": 76.39, "beta": 84.56, "gamma": 65.21}, "sites": [["K", "1a", -0.0097, -0.0017, 0.0141], ["Ca", "1a", 0.5106, 0.6839, 0.5696], ["Ca", "1a", 0.513, 0.2771, 0.3705], ["H", "1a", 0.1303, 0.056, 0.2669], ["H", "1a", 0.1415, 0.3958, 0.6577], ["H", "1a", 0.2859, 0.3084, 0.1684], ["H", "1a", 0.4679, 0.0413, 0.1713], ["H", "1a", 0.4682, 0.0083, 0.9491], ["H", "1a", 0.486, 0.4714, 0.9648], ["H", "1a", 0.5412, 0.9192, 0.7639], ["H", "1a", 0.7862, 0.6779, 0.7738], ["H", "1a", 0.8747, 0.5687, 0.2787], ["H", "1a", 0.8881, 0.9171, 0.6717], ["H", "1a", 0.9564, 0.4946, 0.9875], ["P", "1a", 0.0083, 0.7701, 0.3708], ["P", "1a", 0.0139, 0.193, 0.5655], ["P", "1a", 0.3326, 0.3723, 0.8333], ["P", "1a", 0.6259, 0.6149, 0.1093], ["O", "1a", 0.0413, 0.5788, 0.2993], ["O", "1a", 0.048, 0.947, 0.6502], ["O", "1a", 0.0637, 0.5307, 0.8686], ["O", "1a", 0.2577, 0.6623, 0.4367], ["O", "1a", 0.2694, 0.1251, 0.5041], ["O", "1a", 0.3664, 0.1529, 0.2208], ["O", "1a", 0.3766, 0.4147, 0.7077], ["O", "1a", 0.3779, 0.0937, 0.8724], ["O", "1a", 0.4149, 0.5672, 0.0634], ["O", "1a", 0.5509, 0.3911, 0.8949], ["O", "1a", 0.5851, 0.8811, 0.0653], ["O", "1a", 0.6404, 0.5484, 0.237], ["O", "1a", 0.6618, 0.8097, 0.7185], ["O", "1a", 0.7534, 0.8393, 0.4327], ["O", "1a", 0.763, 0.3026, 0.5005], ["O", "1a", 0.9035, 0.4464, 0.0681], ["O", "1a", 0.9764, 0.0145, 0.2832], ["O", "1a", 0.9777, 0.3863, 0.6364]], "relaxed_in": "r²SCAN", "starting_structure": "a calculated one from the Materials Project"}, "values": {"largest_longitudinal_e_C_per_m2": null, "largest_longitudinal_d_pC_per_N": null, "largest_shear_d_pC_per_N": null, "size_of_hydrostatic_d_pC_per_N": null, "largest_longitudinal_g_mV_m_per_N": null, "largest_thickness_coupling_k2_percent": null, "largest_shear_thickness_coupling_k2_percent": null, "largest_clamped_film_e31f_C_per_m2": null, "largest_harvesting_figure_GPa": null, "e_C_per_m2": null, "d_pC_per_N": null}, "ground_state": {"method": "r²SCAN", "program": "dft", "energy_above_hull_meV_per_atom": 1, "magnetic_order": "none"}, "notes_on_the_results": {"notes": ["The numbers that follow are only as calculated, and are too unsure to count as results. A small error in the forces would change the coefficients e by more than a quarter, mostly through the vibration at 49 cm⁻¹. That vibration's kinetic energy is 58% O, 22% K and 12% P.", "Piezoelectric stress coefficients, with x along a and y in the plane of a and b: e₁₁ = −0.16, e₁₂ = −0.08, e₁₃ = −0.04, e₁₄ = −0.02, e₁₅ = 0.20, e₁₆ = −0.25, e₂₁ = −0.06, e₂₂ = 0.13, e₂₃ = 0.05, e₂₄ = −0.02, e₂₅ = −0.05, e₂₆ = −0.06, e₃₁ = −0.17, e₃₂ = 0.12, e₃₃ = −0.15, e₃₄ = 0.14, e₃₅ = 0.00 and e₃₆ = −0.03 C/m².", "Elastic constants, with the atoms free and no field: C₁₁ = 75.9, C₁₂ = 28.8, C₁₃ = 42.4, C₂₂ = 69.7, C₂₃ = 30.7, C₃₃ = 65.7, C₄₄ = 22.9, C₅₅ = 25.7 and C₆₆ = 21.8 GPa, among others.", "The longitudinal e is largest in size along (x, y, z) = (0.87, 0.48, −0.08), at −0.34 C/m². Of that, +0.01 comes from the electrons with the atoms held, and −0.35 from the atoms' shifts.", "The coupling k² of a plate's longitudinal thickness vibration is too unsure to count as a result, since a strain or a vibration is so soft that a small error in its stiffness would change it by more than a quarter. A shear thickness vibration's k² is too unsure to count as a result, since a small error in the forces would change it by more than a quarter.", "A clamped film's transverse coefficient e₃₁,f is too unsure to count as a result, since a small error in the forces would change it by more than a quarter.", "The strain coefficients d are too unsure to count one by one, since together they would change by more than a quarter with C₁₁, C₂₂, … C₆₆ each 1 GPa stiffer and the vibrations stiffer by their likely error. Most of that change comes from the vibrations, the lowest of which is at 45 cm⁻¹. So stiffened, the largest longitudinal d would be 7.7 pC/N, a plate's largest voltage coefficient g would be 126 mV m/N and the largest shear coefficient would be 14.2 pC/N. The hydrostatic coefficient is too unsure to count as a result, since a small error in the forces would change it by more than a quarter.", "Those oversensitive figures came out as follows: the longitudinal k² 2.5%, the shear k² 9.9%, e₃₁,f 0.49 C/m², e₃₁,f²/ε 3.9 GPa, the largest longitudinal d 16.1 pC/N, a plate's largest g 234.0 mV m/N, the largest shear coefficient 30.8 pC/N and the hydrostatic coefficient 4.5 pC/N."]}, "run_times": {"this_property": ["r²SCAN DFPT Γ-point phonons, permittivity and Born charges with their ground state (36 atoms, 30 k-points, further k-points of its own for the field's response): 2.4 min on 16 vCPUs (AMD EPYC).", "r²SCAN single point with Berry-phase polarisation, 13 runs (36 atoms, 40 k-points): 10 to 14 s each on 16 vCPUs (AMD EPYC), summing to 2.5 min.", "Together these used 80 vCPU-minutes."]}}